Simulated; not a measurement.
{"formula": "K4HgAs2", "space_group": "R-3m", "property": "phonon spectrum", "method": {"name": "harmonic phonons by finite displacements in r²SCAN+rVV10", "program": "The DFT code for the forces and phonopy 4.13 for the interpolation, with our own scripts for the force constants and sums", "known_error": "In our tests of r²SCAN on insulators without moments, the highest optical frequency at Γ, without any longitudinal shift, was typically 1.3% from the measured one (91 crystals) and the entropy at 298 K 1.2% (62), with nine in ten within about 6 and 4%, but one soft polar mode was 30% too low."}, "notes": ["The force constants are from frozen waves at 4 distinct wavevectors, on a superlattice that is at least 11 Å across.", "The LO–TO splitting is from Born charges and ε∞ found by perturbation theory with r²SCAN.", "The optical frequencies at Γ are without the shift of the longitudinal modes.", "The sums over the modes are given whether or not the crystal survives to each temperature, and leave out anharmonicity and thermal expansion.", "An instability between the calculated wavevectors could be missed, as could a weak one to a uniform strain.", "The Debye temperature is that of a Debye spectrum with the same mean frequency, and can lie far from the usual one, which rests on the sound waves.", "The dispersion's lines are in the reciprocal axes of the conventional cell, and run from Γ up to the wave that doubles the primitive cell. A point with * is interpolated, which is least sure for the lowest branches, and can make a real mode imaginary. At ζ = 0 the longitudinal modes have their shift for that direction.", "Wavevectors q are in the reciprocal axes of the conventional cell.", "The values leave out spin–orbit coupling.", "The remaining notes are on the crystal's structure and ground state.", "Without spin–orbit coupling, a narrow gap in r²SCAN+rVV10 of a compound of Sb, Te, Hg or Tl can be too wide as well as too narrow."], "values": {"has_imaginary_modes": false, "highest_frequency_cm-1": 251, "optical_frequencies_at_gamma_cm-1": [37, 37, 62, 62, 68, 78, 110, 110, 112, 115, 118, 118, 123, 123, 128, 128, 205, 232], "highest_longitudinal_frequency_at_gamma_cm-1": 251, "frequencies_at_zone_boundary_cm-1": {"q = (0, 0, 3/2)": [22, 22, 23, 23, 47, 65, 65, 74, 77, 109, 109, 110, 114, 118, 118, 125, 125, 128, 128, 211, 249], "q = (1/2, 0, 1/2)": [32, 37, 43, 58, 61, 66, 70, 88, 93, 93, 94, 97, 103, 115, 120, 133, 134, 135, 135, 201, 232], "q = (0, 1/2, 1)": [39, 39, 46, 54, 57, 65, 79, 85, 85, 90, 97, 103, 104, 114, 118, 123, 129, 138, 141, 202, 236]}, "dispersion_cm-1": {"(ζ, 0, 0)": {"ζ = 0": [0, 0, 0, 37, 37, 62, 63, 68, 78, 110, 112, 112, 115, 118, 118, 123, 128, 128, 150, 205, 232], "ζ = 3/8*": [30, 35, 43, 58, 58, 63, 68, 84, 90, 96, 99, 100, 103, 109, 121, 131, 132, 135, 141, 202, 232], "ζ = 3/4*": [32, 36, 39, 42, 54, 62, 70, 72, 87, 97, 97, 108, 110, 113, 118, 128, 129, 134, 139, 204, 240], "ζ = 9/8*": [20, 27, 34, 35, 44, 63, 65, 72, 80, 104, 107, 109, 114, 116, 118, 125, 128, 131, 133, 208, 246], "ζ = 3/2": [39, 39, 46, 54, 57, 65, 79, 85, 85, 90, 97, 103, 104, 114, 118, 123, 129, 138, 141, 202, 236]}, "(ζ, ζ, 0)": {"ζ = 0": [0, 0, 0, 37, 37, 62, 63, 68, 78, 110, 112, 112, 115, 118, 118, 123, 128, 128, 150, 205, 232], "ζ = 1/6*": [24, 32, 42, 53, 57, 61, 66, 76, 92, 95, 96, 102, 112, 115, 116, 130, 132, 133, 145, 203, 231], "ζ = 1/4*": [33, 39, 42, 59, 59, 72, 72, 84, 87, 88, 98, 100, 105, 116, 120, 127, 133, 134, 139, 202, 232], "ζ = 1/3*": [40, 42, 43, 57, 61, 73, 82, 82, 87, 89, 93, 100, 102, 116, 121, 129, 130, 133, 138, 201, 233], "ζ = 1/2": [39, 39, 46, 54, 57, 65, 79, 85, 85, 90, 97, 103, 104, 114, 118, 123, 129, 138, 141, 202, 236]}, "(0, 0, ζ)": {"ζ = 0": [0, 0, 0, 37, 37, 62, 62, 75, 78, 110, 110, 112, 118, 118, 123, 123, 126, 128, 128, 205, 251], "ζ = 3/8*": [6, 6, 16, 36, 36, 63, 63, 74, 78, 110, 110, 112, 118, 118, 123, 123, 124, 128, 128, 206, 251], "ζ = 3/4*": [11, 11, 31, 32, 32, 64, 64, 74, 78, 110, 110, 112, 118, 118, 119, 124, 124, 128, 128, 208, 250], "ζ = 9/8*": [17, 17, 28, 28, 42, 65, 65, 74, 77, 110, 110, 111, 115, 118, 118, 125, 125, 128, 128, 210, 250], "ζ = 3/2": [22, 22, 23, 23, 47, 65, 65, 74, 77, 109, 109, 110, 114, 118, 118, 125, 125, 128, 128, 211, 249]}}, "density_of_states": {"bin_width_cm-1": 20, "percent_of_modes": [1, 9, 14, 11, 17, 18, 18, 2, 0, 0, 5, 4, 1]}, "mean_frequency_cm-1": 101, "mean_frequency_by_element_cm-1": {"K": 100, "Hg": 70, "As": 118}, "debye_temperature_of_the_mean_frequency_K": 194, "widest_gap_cm-1": 51, "branch_groups": [{"branches": 19, "range_cm-1": [0, 150], "kinetic_energy_percent": {"K": 63, "As": 23, "Hg": 14}}, {"branches": 1, "range_cm-1": [201, 211], "kinetic_energy_percent": {"As": 96}}, {"branches": 1, "range_cm-1": [231, 251], "kinetic_energy_percent": {"As": 62, "Hg": 37}}], "zero_point_energy_meV_per_atom": 18.8, "vibrational_free_energy_meV_per_atom": {"50 K": 17, "100 K": 9, "200 K": -22, "298 K": -64, "600 K": -240, "1000 K": -532}, "vibrational_entropy_J_per_K_mol_atoms": {"50 K": 9.2, "100 K": 21.3, "200 K": 36.8, "298 K": 46.4, "600 K": 63.6, "1000 K": 76.3}, "isochoric_heat_capacity_J_per_K_mol_atoms": {"50 K": 13.7, "100 K": 20.6, "200 K": 23.7, "298 K": 24.3, "600 K": 24.8, "1000 K": 24.9}, "isochoric_specific_heat_at_298_K_J_per_g_K": 0.336, "mean_on_site_force_constant_N_per_m": {"K": 25, "Hg": 107, "As": 80}, "rms_displacement_along_one_axis_at_298_K_Å": {"K": 0.177, "Hg": 0.148, "As": 0.15}, "rms_displacement_along_one_axis_at_0_K_Å": {"K": 0.07, "Hg": 0.043, "As": 0.053}, "rms_displacement_by_axis_at_298_K_Å": {"K": {"c": 0.197, "perpendicular to c": 0.166}, "Hg": {"c": 0.134, "perpendicular to c": 0.155}, "As": {"c": 0.135, "perpendicular to c": 0.157}}}, "structure": {"cell": {"a": 5.7, "c": 27.749}, "sites": [["K", "6c", 0, 0, 0.2073], ["K", "6c", 0, 0, 0.3878], ["Hg", "3a", 0, 0, 0], ["As", "6c", 0, 0, 0.0894]], "relaxed_in": "r²SCAN+rVV10", "starting_structure": "a measured one from the Crystallography Open Database"}, "ground_state": {"method": "r²SCAN+rVV10", "program": "dft", "energy_above_hull_meV_per_atom": 0, "magnetic_order": "none"}, "notes_on_the_results": {"notes": ["The zone's boundary is listed only where a wave doubles the cell. The softest mode there has 57% of its kinetic energy on As and 43% on K, and moves the atoms mostly perpendicular to c."]}, "run_times": {"this_property": ["r²SCAN+rVV10 single point (7 atoms, 128 k-points): 13 s on 4 vCPUs (AMD EPYC).", "r²SCAN+rVV10 single point, 28 runs: from 10 s (7 atoms, 128 k-points) to 27 s (14 atoms, 64 k-points) on 16 vCPUs (AMD EPYC), summing to 8.4 min.", "r²SCAN DFPT permittivity and Born charges with their ground state (7 atoms, 108 k-points, further k-points of its own for the field's response): 25 s on 16 vCPUs (AMD EPYC).", "phonopy, phonon spectrum and thermal properties from given force constants (7 atoms): 2 s on 4 vCPUs (AMD EPYC).", "phonopy, phonon density of states from given force constants (7 atoms): 2 s on 4 vCPUs (AMD EPYC).", "phonopy, phonon dispersion from given force constants (7 atoms): 2 s on 4 vCPUs (AMD EPYC).", "Together these used 2.4 vCPU-hours."]}}